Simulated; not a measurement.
{"formula": "Sc5Co4Si10", "space_group": "P4/mbm", "property": "phonon-limited electrical resistivity", "method": {"name": "Harmonic phonons and their coupling to the electrons by linear response in PBEsol, without spin–orbit coupling, and then the Boltzmann equation, whose result our own script scales to the converged plasma energy", "program": "dft", "known_error": "In our tests on 16 compounds, which were without spin–orbit coupling, it gave 0.45 to 1.6 times the measured resistivities, and typically 0.75 times."}, "notes": ["The mesh of phonons stands for a supercell 12 Å wide. The electrons' smearing of 0.4 eV, with which the phonons were calculated, can hide a weak charge-density wave. For the sums over the Fermi surface, the phonons and their coupling were interpolated onto a much denser mesh.", "The resistivity that is given without an axis is the inverse of the conductivity's mean over directions, the mean free path is a mean too, and the plasma energy a root mean square.", "In our tests on 19 superconductors, which were without spin–orbit coupling, λ in PBEsol missed the value inferred from experiment by a factor of 1.4 on average.", "It's in PBEsol since the DFT code's linear response in r²SCAN, as we've set it up, could have outlasted the time that we give a run.", "The remaining notes are on the crystal's structure and ground state.", "r²SCAN puts the magnetic metals Cr, Fe and Co too low in energy beside many of their compounds, so one that has been made can seem unstable, most of all where that element is among its competing phases."], "caution": "Some of these results are doubtful; see the notes after them.", "structure": {"cell": {"a": 11.944, "c": 3.917}, "sites": [["Sc", "2a", 0, 0, 0], ["Sc", "4h", 0.1114, 0.6114, 0.5], ["Sc", "4h", 0.3233, 0.8233, 0.5], ["Co", "8i", 0.0251, 0.2455, 0], ["Si", "4g", 0.4314, 0.9314, 0], ["Si", "8i", 0.1558, 0.8015, 0], ["Si", "8j", 0.0009, 0.1652, 0.5]], "relaxed_in": "r²SCAN", "starting_structure": "a measured one from the Crystallography Open Database"}, "values": {"resistivity_300K_microohm_cm": 71, "resistivity_by_axis_300K_microohm_cm": {"a": 160, "c": 34}, "resistivity_rise_300K_percent_per_K": 0.38, "resistivity_77K_microohm_cm": 9.6, "resistivity_of_8nm_wire_along_best_of_three_axes_300K_microohm_cm": 40, "current_weighted_mean_free_path_300K_nm": 3.2, "drude_lifetime_300K_fs": 8.1, "electronic_thermal_conductivity_by_wiedemann_franz_300K_W_per_m_K": 10, "plasma_energy_eV": 2.9, "plasma_energy_by_axis_eV": {"a": 1.9, "c": 4.3}, "root_mean_square_fermi_speed_1e6_m_per_s": 0.33, "states_of_both_spins_at_fermi_level_per_eV_per_atom": 0.43, "electron_phonon_coupling_lambda": 0.55, "transport_electron_phonon_coupling": 0.57, "phonon_energy_below_which_half_of_the_transport_coupling_lies_meV": 20, "phonon_energy_below_which_half_of_the_resistivity_at_77K_lies_meV": 16}, "ground_state": {"method": "r²SCAN", "program": "dft", "energy_above_hull_meV_per_atom": 11, "magnetic_order": "none"}, "notes_on_the_results": {"notes": ["The values aren't for the structure given, but for the one to which it relaxes again in PBEsol, where its volume is 1.5% smaller.", "In μΩ cm, the resistivity is 1207 times the transport coupling, λ_tr, over the square of the plasma energy in eV, times 0.94 for how fully 300 K excites the phonons, and times 0.93 for the rest: the current favours the states that scatter least, and the bands change within kT of the Fermi level. The rise with temperature and the value at 77 K are by Ziman's formula, which at 77 K lay 10 to 80% above the full Boltzmann equation in our tests.", "The wire is a square one along c, the best of three directions at right angles, whose walls scatter every electron diffusely. Wires in other directions may differ: in our two tests on cubic metals, they gave up to 7% more in NiAl, and about twice as much in ReO₃.", "The mean free path isn't scaled to the converged plasma energy, and its convergence with the mesh for the Fermi surface wasn't checked. With an eighth of the points on the mesh for the Fermi surface, the resistivity comes out within 1%, and the wire's differs by 1%. The full mesh's density of states is within 3% of the converged one. The phonons' own mesh wasn't refined. The phonons were calculated directly at none of the wavevectors that would double the primitive cell, so an instability there could be missed."]}, "run_times": {"this_property": ["PBEsol single point (38 atoms, 16 k-points): 17 s on 4 vCPUs (AMD EPYC).", "PBEsol single point (38 atoms, 162 k-points): 27 s on 16 vCPUs (Intel Xeon).", "PBEsol relaxation (38 atoms, 80 k-points, 5 steps): 19 s on 16 vCPUs (AMD EPYC).", "PBEsol DFPT electron–phonon coupling with its ground state, Boltzmann resistivity and Eliashberg equations (38 atoms, 81 k-points, 3-point q-mesh, 1,536-point fine k- and q-mesh): 52 min on 60 vCPUs (AMD EPYC).", "Together these used 52 vCPU-hours."]}}